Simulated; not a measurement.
{"formula": "CuCo2F9", "space_group": "C2", "property": "phonon spectrum", "method": {"name": "harmonic phonons by finite displacements in r²SCAN+U", "program": "Our DFT code for the forces and phonopy 4.13 for the interpolation, with our own scripts for the force constants and sums", "known_error": "In our tests of r²SCAN, 11 of 136 crystals with a measured structure had an imaginary mode, and in 7 crystals whose lowest mode was at 20i to 73i cm⁻¹, VASP's lay within 9 cm⁻¹ of it."}, "notes": ["The force constants are from frozen waves at 6 distinct wavevectors, on a superlattice that is at least 10 Å across.", "The LO–TO splitting is from Born charges and ε∞ found by perturbation theory in our DFT code with PBEsol+U, on the crystal as relaxed in PBEsol+U, with a U of 3.32 eV on Co and 7 eV on Cu, so the longitudinal modes and the highest frequency are less sure than the rest.", "The optical frequencies at Γ are without the shift of the longitudinal modes.", "The zone's boundary is listed only where a wave doubles the cell.", "The dispersion's lines are in the reciprocal axes of the conventional cell, and run from Γ up to the wave that doubles the primitive cell. A point with * is interpolated, which is least sure for the lowest branches, and can make a real mode imaginary. At ζ = 0 the longitudinal modes have their shift for that direction.", "A negative frequency is an imaginary one.", "Wavevectors q are in the reciprocal axes of the conventional cell.", "The remaining notes are on the crystal's structure and ground state.", "r²SCAN+U can choose the wrong magnetic order, or give one to a crystal that really has none.", "With a U, an order of the d orbitals can distort a crystal far more than it really does."], "caution": "Some of these results are doubtful; see the notes after them.", "values": {"has_imaginary_modes": true, "most_imaginary_frequency_cm-1": -70, "most_imaginary_at": "q = (0, 0, 1/2)", "highest_frequency_cm-1": 678, "optical_frequencies_at_gamma_cm-1": [54, 63, 68, 76, 80, 81, 173, 176, 181, 219, 224, 225, 228, 236, 236, 240, 242, 244, 299, 300, 307, 311, 323, 324, 476, 484, 515, 521, 551, 551, 553, 630, 649], "highest_longitudinal_frequency_at_gamma_cm-1": 677, "frequencies_at_zone_boundary_cm-1": {"q = (0, 0, 1/2)": [-70, -70, -62, 104, 105, 107, 107, 140, 145, 152, 155, 186, 186, 188, 193, 239, 242, 246, 248, 249, 253, 263, 285, 293, 344, 348, 350, 470, 472, 528, 537, 538, 548, 625, 645, 678], "q = (1/2, 1/2, 0)": [-70, 105, 112, 116, 124, 126, 140, 147, 161, 162, 168, 180, 190, 193, 201, 203, 214, 214, 233, 243, 248, 255, 261, 324, 337, 356, 362, 469, 504, 530, 532, 542, 546, 596, 637, 641], "q = (1, 0, 0)": [-61, 105, 109, 118, 121, 127, 137, 152, 162, 165, 170, 171, 188, 188, 200, 202, 206, 212, 230, 238, 252, 258, 264, 326, 341, 354, 358, 463, 515, 522, 532, 541, 546, 602, 637, 640], "q = (1/2, 1/2, 1/2)": [59, 76, 82, 89, 115, 117, 123, 135, 165, 174, 181, 190, 194, 204, 209, 214, 216, 219, 223, 232, 238, 242, 307, 314, 326, 332, 376, 482, 510, 523, 536, 548, 549, 569, 628, 643], "q = (1, 0, 1/2)": [65, 79, 86, 87, 113, 117, 120, 133, 162, 163, 182, 191, 192, 201, 204, 204, 206, 221, 235, 238, 242, 244, 306, 314, 324, 329, 384, 479, 506, 528, 534, 547, 550, 564, 631, 643]}, "dispersion_cm-1": {"(ζ, 0, 0)": {"ζ = 0": [0, 0, 0, 55, 63, 68, 76, 80, 81, 173, 176, 181, 219, 224, 227, 228, 236, 239, 242, 244, 261, 299, 300, 308, 311, 323, 324, 476, 484, 515, 521, 551, 552, 630, 631, 650], "ζ = 1/2*": [-36, 65, 71, 77, 88, 110, 117, 120, 122, 165, 178, 183, 199, 207, 217, 220, 228, 231, 234, 240, 252, 265, 279, 282, 341, 344, 370, 466, 503, 515, 525, 544, 549, 624, 635, 639], "ζ = 1": [-61, 105, 109, 118, 121, 127, 137, 152, 162, 165, 170, 171, 188, 188, 200, 202, 206, 212, 230, 238, 252, 258, 264, 326, 341, 354, 358, 463, 515, 522, 532, 541, 546, 602, 637, 640]}, "(0, ζ, 0)": {"ζ = 0": [0, 0, 0, 54, 63, 68, 76, 80, 83, 174, 176, 181, 219, 224, 225, 236, 236, 240, 241, 244, 259, 299, 302, 307, 311, 324, 326, 476, 484, 515, 521, 551, 553, 619, 649, 650], "ζ = 1/2*": [37, 41, 89, 111, 123, 124, 151, 153, 167, 168, 172, 176, 182, 199, 200, 206, 212, 217, 222, 237, 238, 280, 305, 315, 320, 350, 351, 473, 490, 523, 540, 543, 558, 609, 624, 641], "ζ = 1": [-61, 105, 109, 118, 121, 127, 137, 152, 162, 165, 170, 171, 188, 188, 200, 202, 206, 212, 230, 238, 252, 258, 264, 326, 341, 354, 358, 463, 515, 522, 532, 541, 546, 602, 637, 640]}, "(0, 0, ζ)": {"ζ = 0": [0, 0, 0, 54, 63, 68, 76, 80, 81, 173, 176, 181, 219, 224, 228, 233, 236, 236, 242, 243, 265, 300, 300, 307, 311, 323, 324, 476, 484, 515, 521, 551, 552, 624, 630, 677], "ζ = 1/4*": [-49, -45, -35, 61, 62, 82, 109, 109, 115, 168, 179, 182, 196, 207, 214, 231, 237, 243, 244, 256, 270, 272, 274, 306, 334, 336, 340, 472, 478, 522, 526, 547, 550, 624, 638, 677], "ζ = 1/2": [-70, -70, -62, 104, 105, 107, 107, 140, 145, 152, 155, 186, 186, 188, 193, 239, 242, 246, 248, 249, 253, 263, 285, 293, 344, 348, 350, 470, 472, 528, 537, 538, 548, 625, 645, 678]}}, "density_of_states": {"bin_width_cm-1": 40, "percent_of_modes": [1, 4, 11, 8, 13, 16, 8, 5, 7, 2, 0, 2, 4, 10, 1, 6, 2], "percent_imaginary": 1.9}, "mean_frequency_cm-1": null, "zero_point_energy_meV_per_atom": null, "vibrational_entropy_J_per_K_mol_atoms": null, "isochoric_heat_capacity_J_per_K_mol_atoms": null}, "structure": {"cell": {"a": 9.275, "b": 5.334, "c": 6.532, "beta": 90.34}, "sites": [["Cu", "2a", 0, 0, 0], ["Co", "4c", 0.1668, 0.5039, 0.3307], ["F", "2b", 0, 0.5164, 0.5], ["F", "4c", 0.0848, 0.2424, 0.1677], ["F", "4c", 0.0867, 0.743, 0.1614], ["F", "4c", 0.1623, 0.9957, 0.832], ["F", "4c", 0.2493, 0.2785, 0.508]], "relaxed_in": "r²SCAN+U (U = 2.3 eV on Co)", "starting_structure": "a calculated one, made by putting other elements into a structure from the Materials Project or the Crystallography Open Database and relaxing it with the learned potential PET-OMat"}, "ground_state": {"method": "r²SCAN+U", "program": "our DFT code", "energy_above_hull_meV_per_atom": 25, "magnetic_order": "antiferromagnetic"}, "notes_on_the_results": {"notes": ["There are imaginary modes at 3 of the 6 wavevectors that were calculated. The lowest calculated mode is 70i cm⁻¹ at q = (0, 0, 1/2). It has 100% of its kinetic energy on F. F moves furthest. So the crystal would distort at 0 K, unless zero-point motion prevents it. Heat can make such a structure stable, which harmonic phonons can't show.", "The sums over the modes don't count as values, since they need every mode to be real. With every imaginary mode, which is 1.9% of all, taken as a real one of the same size, the sums over the zone give a mean frequency of 286 cm⁻¹, a zero-point energy of 53.3 meV per atom, and at 298 K an entropy of 24.5 and a heat capacity of 20.7 J/(K·mol of atoms). The lowest gap in the spectrum runs from 384 to 463 cm⁻¹.", "The forces are those of its calculated antiferromagnetic order at 0 K.", "Its d or f orbitals are ordered, and how its modes split depends on which of their states the search found.", "The remaining notes are on the crystal's structure and ground state.", "The crystal's relaxation began in space group P-3m1 with 12 atoms in the primitive cell, and didn't keep that symmetry.", "The crystal has moments on Cu, which has no U, and in our tests on such compounds the gap in r²SCAN+U was typically a third of HSE06's."]}, "run_times": {"this_property": ["Our DFT code, r²SCAN+U single point, 169 runs (spin-polarised): from 29 s (24 atoms, 72 k-points) to 1.9 min (48 atoms, 36 k-points) on 16 vCPUs, summing to 3.2 h.", "Our DFT code, PBEsol+U single point, 4 runs (24 atoms, spin-polarised): from 14 s (16 k-points, light settings) to 26 s (30 k-points) on 4 vCPUs (AMD EPYC), summing to 82 s.", "Our DFT code, PBEsol+U single point, 2 runs (24 atoms, spin-polarised): 26 s (128 k-points) and 29 s (120 k-points) on 16 vCPUs (AMD EPYC).", "Our DFT code, PBEsol+U search for the lowest filling of the orbitals, 2 runs (24 atoms, 9 k-points, spin-polarised, light settings): 16 to 92 s each on 4 vCPUs (AMD EPYC).", "Our DFT code, PBEsol+U relaxation, 2 runs (24 atoms, spin-polarised): 20 s (30 k-points, 7 steps) and 24 s (72 k-points, 2 steps) on 16 vCPUs (AMD EPYC).", "Our DFT code, PBEsol+U single point with band energies, 2 runs (24 atoms, 120 k-points, spin-polarised): 38 s (bands at 49 k-points) and 55 s (bands at 106 k-points) on 16 vCPUs (AMD EPYC).", "Our DFT code, PBEsol+U DFPT permittivity and Born charges with their ground state (24 atoms, 72 k-points, 256-point k-mesh for the field's response in a reduced basis, spin-polarised): 11 min on 32 vCPUs (AMD EPYC).", "phonopy, phonon spectrum and thermal properties from given force constants (12 atoms): 13 s on 4 vCPUs (Intel Xeon).", "phonopy, phonon density of states from given force constants (12 atoms): 6 s on 4 vCPUs (Intel Xeon).", "phonopy, phonon dispersion from given force constants (12 atoms): 1 s on 4 vCPUs (Intel Xeon).", "Together these used 58 vCPU-hours."]}}